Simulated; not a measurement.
{"formula": "Mg4VRh5", "space_group": "P4/mmm", "property": "Bader charges", "method": {"name": "r²SCAN, with Bader's analysis of the density", "program": "our DFT code", "known_error": "In our tests on over 100 crystals, our DFT code's and VASP's mean charges of an element differed by 0.01 e in the median, and by about 0.3 e at most, in perchlorates, where our DFT code's match a calculation with all the electrons."}, "notes": ["Sites are numbered by element in the order of the structure's list, and are given only where an element's atoms differ by 0.05 e or more.", "A Bader charge is not an oxidation state: in a salt it's usually smaller, and in an alloy it also counts how the atoms share the space.", "Our own script averages the atoms' charges, and gives any maximum of the density on a bond between two like atoms of a non-metal or metalloid to those atoms.", "Electrons between the atoms, as in an electride, count as an atom's unless the density has a maximum there.", "The remaining notes are on the crystal's structure and ground state.", "r²SCAN can give a metal moments that are too large, or that the real one lacks, and can choose the wrong order."], "caution": "The crystal's structure or ground state is in some doubt; see the notes after the results.", "values": {"mean_charges_e": {"Mg": 1.58, "V": 1.23, "Rh": -1.51}, "charges_of_unlike_sites_e": {"Rh1": -1.59, "Rh2": -1.32, "Rh3": -1.66}, "mean_basin_volumes_Å3": {"Mg": 5.1, "V": 9.5, "Rh": 23.0}}, "structure": {"cell": {"a": 3.06, "c": 15.469}, "sites": [["Mg", "2g", 0, 0, 0.2016], ["Mg", "2g", 0, 0, 0.3999], ["V", "1a", 0, 0, 0], ["Rh", "1d", 0.5, 0.5, 0.5], ["Rh", "2h", 0.5, 0.5, 0.0911], ["Rh", "2h", 0.5, 0.5, 0.2987]], "relaxed_in": "r²SCAN", "starting_structure": "a calculated one from the Alexandria database"}, "ground_state": {"method": "r²SCAN", "program": "our DFT code", "energy_above_hull_meV_per_atom": 43, "magnetic_order": "ferromagnetic", "kind_of_order_is_decided_in_this_method": false}, "notes_on_the_results": {"notes": ["The remaining notes are on the crystal's structure and ground state.", "The magnetic order is undecided, since the lowest states are too close to rank with confidence."]}, "run_times": {"this_property": ["Our DFT code, r²SCAN single point with Bader charges (10 atoms, 576 k-points, spin-polarised): 89 s on 4 vCPUs (AMD EPYC)."]}}